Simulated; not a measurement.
{"material": "Al₀.₁₂₅Ga₀.₈₇₅N/Al₀.₅₆₂₅Ga₀.₄₃₇₅N on GaN(0001)", "family": "junctions of wurtzite nitrides and oxides", "design": {"substrate": "GaN", "face": "0001", "first": "Al0.125Ga0.875N", "second": "Al0.5625Ga0.4375N"}, "junction": "Al₀.₁₂₅Ga₀.₈₇₅N/Al₀.₅₆₂₅Ga₀.₄₃₇₅N on GaN(0001)", "substrate": "GaN", "face": "0001", "method": "VASP. Each layer is strained to the substrate's lattice and relaxed in r²SCAN+rVV10. Its band edges are HSE06's, plus the shift that spin–orbit coupling gives the valence edge in r²SCAN. A superlattice of the two, relaxed in r²SCAN, lines them up. An alloy's conduction edge is the centre of its lowest unfolded valley.", "check_against_measurements": {"summary": "Against ten measured wurtzite junctions, all with GaN or ZnO as one side, changes in the barrier for holes were worse than predicting none. That comes from ScAlN on GaN, which missed a second-hand value (Jin et al., 2020, as quoted by Lonergan et al., 2026) by 0.79 eV. Our DFT code gives the same barrier within 0.01, and the cause is unchecked. Scandium was left out of these rules after that was seen. The other nine missed by 0.07 on average, where their measured barriers average only 0.11 and none is over 0.25, so they miss the bar too. Of four barriers for electrons, two came out at about half the measured value, and one at over twice it. Larger barriers are unchecked, and the gaps weren't scored.", "properties": {"barrier for electrons": {"bar": "missed, with only four measured junctions against the six needed, which were 0.18 eV off on barriers that average 0.33", "least_change_taken_as_resolved": "0.35 eV"}, "barrier for holes": {"bar": "missed, with an error in a change of 0.25 eV, or 0.09 without one junction with scandium, where predicting no change has 0.17 and the bar is half of that", "least_change_taken_as_resolved": "0.35 eV"}}, "failed": {"barrier for holes, counting one junction with scandium, which was then left out of the family": "an error in a change of 0.25 eV, against a bar of 0.09 and 0.17 for predicting no change"}}, "limits": "The atoms are at rest and the interfaces abrupt. Each layer is taken as coherent and uniform, whether or not it could be grown so. This method's gaps are mostly too small, by up to about 0.3 eV in cubic III–V compounds, 0.5 in cubic II–VI ones and 0.9 in ZnO, so it can close a narrow gap that is really open. On this polar face the layers' polarisation gives them fields. The barriers are the steps at the interfaces, without those. An alloy's small cell can split its top valence bands without any strain, which lifts its valence edge. The small cell also mixes the valleys, so the conduction edge can lie 0.3 eV above the cell's lowest level, and is then uncertain by about 0.1. The line-up is the mean over two cuts of the alloy's cell, of which the first is shown.", "definition": "A barrier is the step in energy that a carrier meets in passing from the first layer into the second, as the mean of the superlattice's two interfaces. For electrons it is the second layer's conduction edge less the first's, and for holes the first layer's valence edge less the second's.", "barriers_eV": {"HSE06": {"electrons": 0.508, "holes": 0.242}, "HSE06 with spin–orbit coupling": {"electrons": 0.508, "holes": 0.243}}, "alignment_as_calculated": "of type I, with both carriers in the first layer, though its smaller barrier is near enough to zero for the method's error to change the type", "fields_along_0001_in_the_superlattices_layers_MV_per_cm": [-2.3, 2.0], "first_layer": {"material": "Al0.125Ga0.875N", "cell": "one special quasirandom structure of 32 atoms", "unstrained_a_by_Vegards_law_A": 3.172, "mean_strain_in_plane_percent": 0.32, "strain_along_growth_axis_percent": -0.09, "mean_tensile_stress_in_plane_GPa": 1.6, "mean_bond_lengths_A": {"Al–N": 1.899, "Ga–N": 1.949}, "band_gap_eV": {"HSE06": 3.467, "HSE06 with spin–orbit coupling": 3.466}, "HSE06_valleys_above_conduction_edge_eV": {"Γ": [0.0], "U": [2.03, 2.03, 2.03], "K": [2.87], "M": [2.89, 2.9, 2.89]}, "r2SCAN_splitting_of_top_two_valence_bands_by_strain_and_the_cells_low_symmetry_eV": 0.006, "structure_before_relaxing": {"cell_A": [[6.364, 0.0, 0.0], [-3.182, 5.511, 0.0], [0.0, 0.0, 10.291]], "symbols": ["Al", "N", "Ga", "N", "Ga", "N", "Ga", "N", "Ga", "N", "Al", "N", "Ga", "N", "Ga", "N", "Ga", "N", "Ga", "N", "Ga", "N", "Ga", "N", "Ga", "N", "Ga", "N", "Ga", "N", "Ga", "N"], "positions_A": [[0.0, 1.837, 1.286], [0.0, 1.837, 3.216], [1.591, 0.919, 3.859], [1.591, 0.919, 0.643], [0.0, 1.837, 6.432], [0.0, 1.837, 8.361], [1.591, 0.919, 9.004], [1.591, 0.919, 5.788], [-1.591, 4.593, 1.286], [-1.591, 4.593, 3.216], [0.0, 3.674, 3.859], [0.0, 3.674, 0.643], [-1.591, 4.593, 6.432], [-1.591, 4.593, 8.361], [0.0, 3.674, 9.004], [0.0, 3.674, 5.788], [3.182, 1.837, 1.286], [3.182, 1.837, 3.216], [4.773, 0.919, 3.859], [4.773, 0.919, 0.643], [3.182, 1.837, 6.432], [3.182, 1.837, 8.361], [4.773, 0.919, 9.004], [4.773, 0.919, 5.788], [1.591, 4.593, 1.286], [1.591, 4.593, 3.216], [3.182, 3.674, 3.859], [3.182, 3.674, 0.643], [1.591, 4.593, 6.432], [1.591, 4.593, 8.361], [3.182, 3.674, 9.004], [3.182, 3.674, 5.788]]}, "structure_after_relaxing": {"cell_A": [[6.364, 0.0, 0.0], [-3.182, 5.511, 0.0], [0.0, 0.0, 10.3]], "symbols": ["Al", "N", "Ga", "N", "Ga", "N", "Ga", "N", "Ga", "N", "Al", "N", "Ga", "N", "Ga", "N", "Ga", "N", "Ga", "N", "Ga", "N", "Ga", "N", "Ga", "N", "Ga", "N", "Ga", "N", "Ga", "N"], "positions_A": [[0.0, 1.84, 1.289], [-0.0, 1.879, 3.19], [1.584, 0.922, 3.846], [1.553, 0.937, 0.676], [0.0, 1.844, 6.422], [-0.0, 1.839, 8.37], [1.587, 0.919, 9.016], [1.589, 0.919, 5.796], [-1.587, 4.592, 1.289], [-1.556, 4.574, 3.244], [-0.0, 3.668, 3.84], [0.0, 3.633, 0.67], [-1.582, 4.589, 6.421], [-1.586, 4.593, 8.376], [-0.0, 3.671, 9.018], [-0.0, 3.671, 5.739], [3.182, 1.836, 1.28], [3.182, 1.838, 3.225], [4.78, 0.922, 3.846], [4.811, 0.937, 0.676], [3.182, 1.835, 6.431], [3.182, 1.834, 8.385], [4.777, 0.919, 9.016], [4.775, 0.919, 5.796], [1.587, 4.592, 1.289], [1.556, 4.574, 3.244], [3.182, 3.676, 3.855], [3.182, 3.677, 0.654], [1.582, 4.589, 6.421], [1.586, 4.593, 8.376], [3.182, 3.676, 9.005], [3.182, 3.674, 5.805]]}}, "second_layer": {"material": "Al0.5625Ga0.4375N", "cell": "one special quasirandom structure of 32 atoms", "unstrained_a_by_Vegards_law_A": 3.137, "mean_strain_in_plane_percent": 1.43, "strain_along_growth_axis_percent": -0.57, "mean_tensile_stress_in_plane_GPa": 6.7, "mean_bond_lengths_A": {"Al–N": 1.907, "Ga–N": 1.958}, "band_gap_eV": {"HSE06": 4.216, "HSE06 with spin–orbit coupling": 4.217}, "HSE06_valleys_above_conduction_edge_eV": {"Γ": [0.0], "U": [1.55, 1.55, 1.56], "K": [2.13], "M": [2.16, 2.17, 2.17]}, "r2SCAN_splitting_of_top_two_valence_bands_by_strain_and_the_cells_low_symmetry_eV": 0.149, "structure_before_relaxing": {"cell_A": [[6.364, 0.0, 0.0], [-3.182, 5.511, 0.0], [0.0, 0.0, 10.038]], "symbols": ["Al", "N", "Al", "N", "Ga", "N", "Al", "N", "Ga", "N", "Al", "N", "Al", "N", "Ga", "N", "Al", "N", "Ga", "N", "Al", "N", "Ga", "N", "Ga", "N", "Al", "N", "Al", "N", "Ga", "N"], "positions_A": [[0.0, 1.837, 1.255], [0.0, 1.837, 3.137], [1.591, 0.919, 3.764], [1.591, 0.919, 0.627], [0.0, 1.837, 6.274], [0.0, 1.837, 8.156], [1.591, 0.919, 8.783], [1.591, 0.919, 5.646], [-1.591, 4.593, 1.255], [-1.591, 4.593, 3.137], [0.0, 3.674, 3.764], [0.0, 3.674, 0.627], [-1.591, 4.593, 6.274], [-1.591, 4.593, 8.156], [0.0, 3.674, 8.783], [0.0, 3.674, 5.646], [3.182, 1.837, 1.255], [3.182, 1.837, 3.137], [4.773, 0.919, 3.764], [4.773, 0.919, 0.627], [3.182, 1.837, 6.274], [3.182, 1.837, 8.156], [4.773, 0.919, 8.783], [4.773, 0.919, 5.646], [1.591, 4.593, 1.255], [1.591, 4.593, 3.137], [3.182, 3.674, 3.764], [3.182, 3.674, 0.627], [1.591, 4.593, 6.274], [1.591, 4.593, 8.156], [3.182, 3.674, 8.783], [3.182, 3.674, 5.646]]}, "structure_after_relaxing": {"cell_A": [[6.364, 0.0, 0.0], [-3.182, 5.511, 0.0], [0.0, 0.0, 10.066]], "symbols": ["Al", "N", "Al", "N", "Ga", "N", "Al", "N", "Ga", "N", "Al", "N", "Al", "N", "Ga", "N", "Al", "N", "Ga", "N", "Al", "N", "Ga", "N", "Ga", "N", "Al", "N", "Al", "N", "Ga", "N"], "positions_A": [[0.008, 1.834, 1.248], [0.039, 1.856, 3.154], [1.594, 0.922, 3.758], [1.594, 0.955, 0.634], [0.009, 1.836, 6.264], [0.036, 1.815, 8.214], [1.596, 0.917, 8.791], [1.628, 0.901, 5.65], [-1.592, 4.598, 1.264], [-1.593, 4.593, 3.229], [-0.002, 3.669, 3.766], [-0.003, 3.639, 0.668], [-1.591, 4.597, 6.245], [-1.592, 4.638, 8.152], [-0.004, 3.68, 8.779], [-0.002, 3.709, 5.663], [3.175, 1.836, 1.251], [3.143, 1.86, 3.15], [4.77, 0.926, 3.756], [4.771, 0.957, 0.694], [3.175, 1.838, 6.261], [3.143, 1.815, 8.158], [4.765, 0.919, 8.789], [4.739, 0.904, 5.709], [1.593, 4.589, 1.264], [1.594, 4.55, 3.217], [3.184, 3.667, 3.775], [3.185, 3.636, 0.659], [1.592, 4.587, 6.244], [1.59, 4.594, 8.14], [3.184, 3.674, 8.77], [3.185, 3.669, 5.682]]}}, "superlattice_before_relaxing": {"cell_A": [[6.364, 0.0, 0.0], [-3.182, 5.511, 0.0], [0.0, 0.0, 30.55]], "symbols": ["Al", "N", "Ga", "N", "Ga", "N", "Ga", "N", "Ga", "N", "Al", "N", "Ga", "N", "Ga", "N", "Ga", "N", "Ga", "N", "Ga", "N", "Ga", "N", "Ga", "N", "Ga", "N", "Ga", "N", "Ga", "N", "Al", "N", "Ga", "N", "Ga", "N", "Al", "N", "Ga", "N", "Ga", "N", "Ga", "N", "Ga", "N", "Al", "N", "Al", "N", "Ga", "N", "Al", "N", "Ga", "N", "Al", "N", "Al", "N", "Ga", "N", "Al", "N", "Ga", "N", "Al", "N", "Ga", "N", "Ga", "N", "Al", "N", "Al", "N", "Ga", "N", "Al", "N", "Al", "N", "Ga", "N", "Al", "N", "Al", "N", "Ga", "N", "Ga", "N", "Al", "N"], "positions_A": [[0.0, 1.84, 1.289], [0.0, 1.879, 3.19], [1.584, 0.922, 3.846], [1.553, 0.937, 0.676], [0.0, 1.844, 6.422], [0.0, 1.839, 8.37], [1.587, 0.919, 9.016], [1.589, 0.919, 5.796], [-1.587, 4.592, 1.289], [-1.556, 4.574, 3.244], [0.0, 3.668, 3.84], [0.0, 3.633, 0.67], [-1.582, 4.589, 6.421], [-1.586, 4.593, 8.376], [0.0, 3.671, 9.018], [0.0, 3.671, 5.739], [3.182, 1.836, 1.28], [3.182, 1.838, 3.225], [4.78, 0.922, 3.846], [4.811, 0.937, 0.676], [3.182, 1.835, 6.431], [3.182, 1.834, 8.385], [4.777, 0.919, 9.016], [4.775, 0.919, 5.796], [1.587, 4.592, 1.289], [1.556, 4.574, 3.244], [3.182, 3.676, 3.855], [3.182, 3.677, 0.654], [1.582, 4.589, 6.421], [1.586, 4.593, 8.376], [3.182, 3.676, 9.005], [3.182, 3.674, 5.805], [0.0, 1.84, 11.589], [0.0, 1.879, 13.49], [1.584, 0.922, 14.146], [1.553, 0.937, 10.976], [-1.587, 4.592, 11.59], [-1.556, 4.574, 13.545], [0.0, 3.668, 14.14], [0.0, 3.633, 10.97], [3.182, 1.836, 11.58], [3.182, 1.838, 13.525], [4.78, 0.922, 14.146], [4.811, 0.937, 10.976], [1.587, 4.592, 11.59], [1.556, 4.574, 13.545], [3.182, 3.676, 14.155], [3.182, 3.677, 10.955], [0.008, 1.834, 16.698], [0.039, 1.856, 18.605], [1.594, 0.922, 19.208], [1.594, 0.955, 16.085], [0.009, 1.836, 21.715], [0.036, 1.815, 23.664], [1.596, 0.917, 24.241], [1.628, 0.901, 21.1], [-1.592, 4.598, 16.714], [-1.593, 4.593, 18.679], [-0.002, 3.669, 19.216], [-0.003, 3.639, 16.118], [-1.591, 4.597, 21.695], [-1.592, 4.638, 23.602], [-0.004, 3.68, 24.23], [-0.002, 3.709, 21.113], [3.175, 1.836, 16.701], [3.143, 1.86, 18.601], [4.77, 0.926, 19.207], [4.771, 0.957, 16.145], [3.175, 1.838, 21.711], [3.143, 1.815, 23.608], [4.765, 0.919, 24.239], [4.739, 0.904, 21.16], [1.593, 4.589, 16.714], [1.594, 4.55, 18.668], [3.184, 3.667, 19.226], [3.185, 3.636, 16.109], [1.592, 4.587, 21.695], [1.59, 4.594, 23.59], [3.184, 3.674, 24.22], [3.185, 3.669, 21.132], [0.008, 1.834, 26.764], [0.039, 1.856, 28.671], [1.594, 0.922, 29.274], [1.594, 0.955, 26.151], [-1.592, 4.598, 26.781], [-1.593, 4.593, 28.745], [-0.002, 3.669, 29.283], [-0.003, 3.639, 26.184], [3.175, 1.836, 26.768], [3.143, 1.86, 28.667], [4.77, 0.926, 29.273], [4.771, 0.957, 26.211], [1.593, 4.589, 26.781], [1.594, 4.55, 28.734], [3.184, 3.667, 29.292], [3.185, 3.636, 26.175]]}, "superlattice_after_relaxing": {"cell_A": [[6.364, 0.0, 0.0], [-3.182, 5.511, 0.0], [0.0, 0.0, 30.55]], "symbols": ["Al", "N", "Ga", "N", "Ga", "N", "Ga", "N", "Ga", "N", "Al", "N", "Ga", "N", "Ga", "N", "Ga", "N", "Ga", "N", "Ga", "N", "Ga", "N", "Ga", "N", "Ga", "N", "Ga", "N", "Ga", "N", "Al", "N", "Ga", "N", "Ga", "N", "Al", "N", "Ga", "N", "Ga", "N", "Ga", "N", "Ga", "N", "Al", "N", "Al", "N", "Ga", "N", "Al", "N", "Ga", "N", "Al", "N", "Al", "N", "Ga", "N", "Al", "N", "Ga", "N", "Al", "N", "Ga", "N", "Ga", "N", "Al", "N", "Al", "N", "Ga", "N", "Al", "N", "Al", "N", "Ga", "N", "Al", "N", "Al", "N", "Ga", "N", "Ga", "N", "Al", "N"], "positions_A": [[0.006, 1.843, 1.279], [0.004, 1.88, 3.183], [1.585, 0.92, 3.836], [1.552, 0.94, 0.642], [-0.0, 1.845, 6.414], [0.0, 1.841, 8.371], [1.586, 0.919, 9.015], [1.589, 0.919, 5.793], [-1.587, 4.591, 1.266], [-1.555, 4.573, 3.231], [0.0, 3.668, 3.829], [-0.001, 3.627, 0.636], [-1.582, 4.589, 6.415], [-1.586, 4.593, 8.379], [0.001, 3.672, 9.019], [-0.0, 3.672, 5.734], [3.175, 1.838, 1.272], [3.18, 1.838, 3.221], [4.781, 0.921, 3.828], [4.81, 0.939, 0.696], [3.183, 1.835, 6.424], [3.182, 1.834, 8.388], [4.778, 0.919, 9.015], [4.775, 0.919, 5.788], [1.587, 4.583, 1.274], [1.557, 4.57, 3.236], [3.183, 3.677, 3.845], [3.183, 3.672, 0.627], [1.583, 4.59, 6.412], [1.586, 4.593, 8.377], [3.182, 3.677, 9.006], [3.183, 3.674, 5.802], [-0.0, 1.84, 11.593], [-0.001, 1.878, 13.499], [1.584, 0.925, 14.16], [1.552, 0.938, 10.983], [-1.587, 4.594, 11.598], [-1.555, 4.576, 13.561], [-0.001, 3.665, 14.149], [0.001, 3.634, 10.982], [3.182, 1.834, 11.582], [3.183, 1.835, 13.533], [4.781, 0.927, 14.164], [4.812, 0.937, 10.983], [1.587, 4.595, 11.6], [1.555, 4.577, 13.565], [3.183, 3.674, 14.158], [3.182, 3.679, 10.966], [0.003, 1.842, 16.705], [0.035, 1.862, 18.606], [1.593, 0.922, 19.204], [1.588, 0.957, 16.125], [0.009, 1.836, 21.72], [0.036, 1.816, 23.667], [1.597, 0.918, 24.245], [1.627, 0.901, 21.095], [-1.585, 4.586, 16.705], [-1.59, 4.589, 18.669], [-0.002, 3.672, 19.224], [-0.002, 3.627, 16.05], [-1.592, 4.598, 21.7], [-1.593, 4.639, 23.603], [-0.005, 3.682, 24.236], [-0.002, 3.711, 21.115], [3.179, 1.836, 16.706], [3.145, 1.86, 18.6], [4.77, 0.924, 19.21], [4.775, 0.96, 16.135], [3.173, 1.838, 21.712], [3.142, 1.816, 23.606], [4.764, 0.92, 24.247], [4.738, 0.903, 21.16], [1.584, 4.584, 16.699], [1.589, 4.549, 18.655], [3.183, 3.668, 19.223], [3.183, 3.633, 16.108], [1.592, 4.588, 21.703], [1.591, 4.595, 23.594], [3.184, 3.673, 24.23], [3.184, 3.671, 21.128], [0.009, 1.834, 26.769], [0.041, 1.856, 28.666], [1.587, 0.925, 29.292], [1.596, 0.957, 26.151], [-1.59, 4.602, 26.79], [-1.589, 4.596, 28.754], [-0.0, 3.663, 29.293], [-0.003, 3.639, 26.186], [3.174, 1.834, 26.782], [3.144, 1.854, 28.682], [4.779, 0.927, 29.292], [4.77, 0.959, 26.214], [1.591, 4.592, 26.789], [1.59, 4.553, 28.74], [3.184, 3.669, 29.29], [3.185, 3.635, 26.185]]}, "run_times": ["r²SCAN+rVV10 relaxation of a strained layer in VASP, 2 runs (32 atoms): 1,131 to 1,412 s each on 16 vCPUs (AMD EPYC).", "r²SCAN and HSE06 levels of a strained layer in VASP, 2 runs (32 atoms): 1,163 to 2,691 s each on 16 vCPUs (Intel Xeon).", "r²SCAN levels of a strained layer, without and with spin–orbit coupling, in VASP, 2 runs (32 atoms): 733 to 847 s each on 16 vCPUs (AMD EPYC, Intel Xeon).", "r²SCAN relaxation of the superlattice in VASP, 2 runs (96 atoms): 812 to 3,137 s each on 60 vCPUs (AMD EPYC, Intel Xeon)."]}